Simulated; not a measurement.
{"formula": "SrIr2GaGe", "space_group": "P4/nmm", "property": "Bader charges", "method": {"name": "r²SCAN, with Bader's analysis of the density", "program": "our DFT code", "known_error": "In our tests on over 100 crystals, our DFT code's and VASP's mean charges of an element differed by 0.01 e in the median, and by about 0.3 e at most, in perchlorates, where our DFT code's match a calculation with all the electrons."}, "notes": ["Sites are numbered by element in the order of the structure's list, and are given only where an element's atoms differ by 0.05 e or more.", "A Bader charge is not an oxidation state: in a salt it's usually smaller, and in an alloy it also counts how the atoms share the space.", "Our own script averages the atoms' charges, and gives any maximum of the density on a bond between two like atoms of a non-metal or metalloid to those atoms.", "Electrons between the atoms, as in an electride, count as an atom's unless the density has a maximum there.", "The values leave out spin–orbit coupling."], "structure": {"origin_choice": 2, "cell": {"a": 4.24, "c": 10.428}, "sites": [["Sr", "2c", 0.25, 0.25, 0.2495], ["Ir", "2a", 0.75, 0.25, 0], ["Ir", "2c", 0.25, 0.25, 0.6337], ["Ga", "2b", 0.75, 0.25, 0.5], ["Ge", "2c", 0.25, 0.25, 0.8751]], "relaxed_in": "r²SCAN", "starting_structure": "a calculated one from the Open Quantum Materials Database"}, "values": {"mean_charges_e": {"Sr": 1.41, "Ir": -1.1, "Ga": 0.5, "Ge": 0.29}, "charges_of_unlike_sites_e": {"Ir1": -0.82, "Ir2": -1.38}, "mean_basin_volumes_Å3": {"Sr": 16.9, "Ir": 23.7, "Ga": 14.2, "Ge": 15.2}}, "ground_state": {"method": "r²SCAN", "program": "our DFT code", "energy_above_hull_meV_per_atom": 8, "magnetic_order": "none"}, "run_times": {"this_property": ["Our DFT code, r²SCAN single point with Bader charges (10 atoms, 486 k-points): 18 s on 4 vCPUs (AMD EPYC)."]}}